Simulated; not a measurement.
{"film": "amorphous In–Ga oxide (In:Ga = 1:1)", "defect": "none", "method": "Plane-wave PAW DFT in VASP 6.6.1, with the potentials In_d, Ga_d_GW, Zn, O and H, at 450 eV, in a periodic amorphous cell of about 72 metal atoms, made self-consistent at the one k-point (¼, ¼, ¼). Each run begins with a rough one in PBEsol, which in a charged cell gives a BRMIX warning, as it starts from neutral atoms. Every run is a single point at a structure that r²SCAN relaxed in our DFT code, in a cell that a learned potential had quenched. r²SCAN and LAK are meta-GGAs, and HSE06 is a screened hybrid. A shift is a core electron's binding energy, as XPS sees it, less its element's mean in the perfect cell. An initial-state shift has no hole, and is that of the depth of r²SCAN's 1s level, for the metals too. A shift with the hole comes from the cost in total energy of taking an electron from one atom's O 1s, In 3d, Ga 2p or Zn 2p shell and out of the cell, while the valence electrons relax, without spin, and the atoms and the other core electrons are held. That cost less the 1s level's depth is set against its mean over eight O, or two atoms of that metal, drawn at random from the perfect cell, and the difference is added to the initial-state shift. So a cell's drawn atoms of one element have the same mean shift in every method, and the methods' agreement on the metals is partly by construction. The crystals were relaxed in r²SCAN in VASP, and then run likewise. In, Ga and Zn count as bonded to O within 2.65, 2.35 and 2.5 Å, and to H within 2.45, 2.2 and 2.25, and H to O within 1.3.", "film's_making": "The film is modelled by 8 cubic, periodic and stoichiometric cells of 180 atoms, with no surface and no hydrogen of their own. A learned potential cooled each from a melt, at 10 K/ps from 1,900 to 700 K, at no pressure. r²SCAN relaxed the cells to zero pressure, though a cube keeps a shear stress of about 1 GPa, and aged them: it put a vacancy (neutral, and +2) or a proton at each O, or a hydride beside each metal atom, relaxed, undid that and relaxed again, and kept any form that was over 0.04 eV lower with no O–O or metal–metal bond. A wider search can still find lower ones. A sputtered or ALD film isn't made so, and its structure may differ.", "known_errors": "An initial-state shift can have the wrong sign beside a defect: in our first 450 or so defects, r²SCAN's hole added 0.4 to 1.0 eV at a hydroxyl, and took 0.3 to 1.0 eV from a metal with trapped electrons, 0.2 ± 0.1 from a hydride's metal and 0.1 ± 0.2 from an O beside a vacancy. Beside a charged defect that was alone, with no free carriers, the shifts would be roughly 0.2 eV higher for each positive charge and lower for each negative one, which can be 100% of them, and that isn't added. The few drawn atoms leave the zero of the shifts with a hole unsure by about 0.04 eV, or 8% of a shift of 0.5 eV. In five defects' cells, a cutoff of 600 eV or four k-points moved r²SCAN's shifts by at most 0.01 eV, or 2% of their mean size. Between gases, such shifts were within about 5% of those of PySCF with all electrons, though each metal had only two or three gases. No larger cell was tried, and no second code has repeated a film.", "lab_check": "Against hydroxyls' measured O 1s shifts in eight crystalline hydroxides and oxyhydroxides, r²SCAN's were 14% (0.16 eV) off on average, mostly too small, which passes our bar of 25%. LAK's and HSE06's were 12% off. In amorphous InGaZnO₄, ZnGa₂O₄ and ZnAl₂O₄, seven separations of O 1s from a metal's line, less the same in that metal's own oxide, were 92% (0.23 eV) off in r²SCAN, which misses that bar, though the sources themselves scatter by 0.1 to 0.3 eV. The shifts of metal–metal bonds in GaSe and InSe had the right sign and were 33% too small, but are too few for a test. No shift at a vacancy or a hydride was checked.", "series": "XPS shifts: perfect cells of amorphous In–Ga oxide (In:Ga = 1:1)", "cell": {"name": "cell 7", "atoms": "In36 Ga36 O108", "side_Å": 13.26, "film's_density_g/cm³": 6.02}, "atoms": [{"line": "In 3d of atom 2", "neighbours": "O at 2.07, 2.13, 2.14, 2.18, 2.22 and 2.45 Å; nearest metal Ga at 2.99 Å", "initial-state_shift_in_r²SCAN_eV": -0.18, "shift_with_the_hole_eV": {"r²SCAN": -0.18, "LAK": -0.17, "HSE06": -0.2}}, {"line": "In 3d of atom 31", "neighbours": "O at 2.01, 2.02, 2.11, 2.12 and 2.45 Å; nearest metal Ga at 3.04 Å", "initial-state_shift_in_r²SCAN_eV": 0.05, "shift_with_the_hole_eV": {"r²SCAN": 0.06, "LAK": 0.04, "HSE06": 0.08}}, {"line": "Ga 2p of atom 41", "neighbours": "O at 1.89, 1.93, 1.97, 2.01 and 2.04 Å; nearest metal In at 3.01 Å", "initial-state_shift_in_r²SCAN_eV": -0.02, "shift_with_the_hole_eV": {"r²SCAN": -0.04, "LAK": -0.02, "HSE06": -0.04}}, {"line": "Ga 2p of atom 49", "neighbours": "O at 1.82, 1.83, 1.86 and 1.88 Å; nearest metal Ga at 2.78 Å", "initial-state_shift_in_r²SCAN_eV": -0.06, "shift_with_the_hole_eV": {"r²SCAN": -0.03, "LAK": -0.06, "HSE06": -0.04}}, {"line": "O 1s of atom 96", "neighbours_(and_how_many_O_each_metal_has)": "Ga at 2.00 Å (5 O), In at 2.09 Å (5 O), In at 2.13 Å (6 O)", "initial-state_shift_in_r²SCAN_eV": -0.32, "shift_with_the_hole_eV": {"r²SCAN": -0.44, "LAK": -0.45, "HSE06": -0.46}}, {"line": "O 1s of atom 98", "neighbours_(and_how_many_O_each_metal_has)": "Ga at 1.86 Å (4 O), Ga at 1.90 Å (5 O), In at 2.10 Å (6 O)", "initial-state_shift_in_r²SCAN_eV": -0.37, "shift_with_the_hole_eV": {"r²SCAN": -0.2, "LAK": -0.2, "HSE06": -0.22}}, {"line": "O 1s of atom 101", "neighbours_(and_how_many_O_each_metal_has)": "Ga at 1.87 Å (5 O), In at 2.13 Å (6 O), In at 2.20 Å (6 O), In at 2.31 Å (6 O)", "initial-state_shift_in_r²SCAN_eV": -0.03, "shift_with_the_hole_eV": {"r²SCAN": -0.11, "LAK": -0.13, "HSE06": -0.11}}, {"line": "O 1s of atom 103", "neighbours_(and_how_many_O_each_metal_has)": "Ga at 1.82 Å (4 O), In at 2.07 Å (5 O), In at 2.09 Å (6 O)", "initial-state_shift_in_r²SCAN_eV": -0.03, "shift_with_the_hole_eV": {"r²SCAN": 0.09, "LAK": 0.09, "HSE06": 0.09}}, {"line": "O 1s of atom 147", "neighbours_(and_how_many_O_each_metal_has)": "Ga at 1.88 Å (4 O), In at 2.05 Å (4 O), In at 2.13 Å (5 O)", "initial-state_shift_in_r²SCAN_eV": 0.53, "shift_with_the_hole_eV": {"r²SCAN": 0.52, "LAK": 0.55, "HSE06": 0.55}}, {"line": "O 1s of atom 152", "neighbours_(and_how_many_O_each_metal_has)": "Ga at 1.87 Å (4 O), Ga at 1.92 Å (5 O), Ga at 2.01 Å (5 O)", "initial-state_shift_in_r²SCAN_eV": 0.34, "shift_with_the_hole_eV": {"r²SCAN": 0.47, "LAK": 0.47, "HSE06": 0.47}}, {"line": "O 1s of atom 160", "neighbours_(and_how_many_O_each_metal_has)": "In at 2.07 Å (6 O), In at 2.16 Å (6 O), In at 2.19 Å (5 O), In at 2.21 Å (5 O)", "initial-state_shift_in_r²SCAN_eV": 0.33, "shift_with_the_hole_eV": {"r²SCAN": 0.18, "LAK": 0.17, "HSE06": 0.2}}, {"line": "O 1s of atom 168", "neighbours_(and_how_many_O_each_metal_has)": "Ga at 1.91 Å (4 O), Ga at 1.97 Å (5 O), In at 2.11 Å (5 O)", "initial-state_shift_in_r²SCAN_eV": -0.33, "shift_with_the_hole_eV": {"r²SCAN": -0.37, "LAK": -0.37, "HSE06": -0.38}}], "initial-state_shifts_of_all_its_atoms_in_r²SCAN_eV": {"In": {"atoms": 36, "standard_deviation": 0.3, "least": -0.57, "most": 0.74, "mean_by_neighbours,_where_three_or_more_have_them": {"the 16 with 5 O": 0.08, "the 19 with 6 O": -0.11}}, "Ga": {"atoms": 36, "standard_deviation": 0.25, "least": -0.44, "most": 0.6, "mean_by_neighbours,_where_three_or_more_have_them": {"the 25 with 4 O": 0.03, "the 11 with 5 O": -0.08}}, "O": {"atoms": 108, "standard_deviation": 0.37, "least": -0.9, "most": 1.08, "mean_by_neighbours,_where_three_or_more_have_them": {"the 9 with Ga3": 0.17, "the 33 with In2Ga": -0.13, "the 10 with In2Ga2": 0.3, "the 8 with In3": -0.49, "the 14 with In3Ga": 0.14, "the 4 with In4": -0.04, "the 29 with InGa2": 0.06}}}, "mean_binding_energy_of_O_1s_less_a_metal_line's,_less_the_same_in_its_crystalline_oxide_eV": {"In 3d, against In₂O₃": {"r²SCAN": 0.12, "LAK": 0.14, "HSE06": 0.1}, "Ga 2p, against β-Ga₂O₃": {"r²SCAN": -0.34, "LAK": -0.33, "HSE06": -0.33}}, "mean_seconds_for_one_hole_on_16_vCPUs,_with_the_last_two_starting_from_r²SCAN's_orbitals": {"the start in PBEsol": 256, "r²SCAN": 407, "LAK": 568, "HSE06": 2699}, "run_times": ["r²SCAN ground state, with core levels and field gradients, in VASP (180 atoms): 663 s on 16 vCPUs (AMD EPYC).", "single points with a core hole in r²SCAN, then LAK, then HSE06, in VASP, 12 runs (180 atoms): 2,836 to 5,545 s each on 16 vCPUs (AMD EPYC, Intel Xeon).", "LAK ground state, with core levels and field gradients, in VASP (180 atoms): 903 s on 16 vCPUs (AMD EPYC).", "HSE06 ground state, with core levels and field gradients, in VASP (180 atoms): 4,305 s on 16 vCPUs (AMD EPYC)."]}